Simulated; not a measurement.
{"formula": "HfTi2Ir", "space_group": "Immm", "property": "electric field gradients and quadrupole couplings", "method": {"name": "r²SCAN", "program": "dft", "known_error": "These runs use the DFT code's usual PAW data, as the ground state did."}, "notes": ["The gradients are for atoms at rest. Vzz is the tensor's principal value of largest size. A coupling is the size of eQVzz/h, for the isotope's tabulated quadrupole moment Q (Stone, IAEA, INDC(NDS)-0833, 2021).", "Spin–orbit coupling is left out, which can move the gradients at and beside Hf and Ir. In our tests it moved some heavy elements' by next to nothing, and Bi's in Bi₂Se₃ by over half.", "The gradients are those of the magnetic state, whose order, uneven filling of the orbitals or slight distortion can give a site a gradient or an asymmetry that the structure's symmetry forbids. Where it makes a site's atoms differ, the largest is given. An NQR line leaves out the hyperfine field of that order, which would split it.", "The remaining notes are on the crystal's structure and ground state.", "r²SCAN can give a metal moments that are too large, or that the real one lacks, and can choose the wrong order."], "caution": "Some of these results are doubtful; see the notes after them.", "structure": {"cell": {"a": 3.26, "b": 4.444, "c": 9.446}, "sites": [["Hf", "2a", 0, 0, 0], ["Ti", "4j", 0.5, 0, 0.2669], ["Ir", "2c", 0.5, 0.5, 0]], "relaxed_in": "r²SCAN", "starting_structure": "a calculated one from the Alexandria database"}, "values": {"sites": {"Hf": {"Vzz_1e21_V_per_m2": -9.95, "asymmetry": 0.19, "isotope": "177Hf", "quadrupole_coupling_size_MHz": 811, "highest_NQR_line_MHz": 173}, "Ti": {"Vzz_1e21_V_per_m2": 2.66, "asymmetry": 0.74, "isotope": "49Ti", "quadrupole_coupling_size_MHz": 15.9, "highest_NQR_line_MHz": 3.2}, "Ir": {"Vzz_1e21_V_per_m2": 22.1, "asymmetry": 0.2, "Vzz_axis": "along a", "isotope": "191Ir", "quadrupole_coupling_size_MHz": 436, "highest_NQR_line_MHz": 219}}}, "ground_state": {"method": "r²SCAN", "program": "dft", "energy_above_hull_meV_per_atom": 39, "magnetic_order": "antiferromagnetic"}, "notes_on_the_results": {"notes": ["By Löwdin's projections in the DFT code, Ir's d orbitals hold 7.97 electrons, and dxy + dx²−y² − (dxz + dyz)/2 − dz² is −0.03, with z along the axis of Vzz. These counts move charge from anions to cations, so they compare only between sites with like neighbours, and to about 0.03 electron. A positive imbalance makes Vzz more positive, but uneven p orbitals, which aren't counted, often outweigh it.", "The gradient at Ir is less sure than the known error says.", "At Hf and Ti, a coarser mesh of k-points may change the gradient by up to a quarter, or by 0.04 × 10²¹ V/m² where it is small."]}, "run_times": {"this_property": ["r²SCAN single point with electric field gradients (8 atoms, 2,808 k-points, spin-polarised): 4.8 min on 16 vCPUs (Intel Xeon).", "r²SCAN single point with electric field gradients on a coarser k-mesh as a check (8 atoms, 1,400 k-points, spin-polarised): 5.3 min on 4 vCPUs (Intel Xeon).", "r²SCAN single point (8 atoms, 1,536 k-points, spin-polarised): 50 s on 16 vCPUs (AMD EPYC).", "Together these used 1.9 vCPU-hours."]}}